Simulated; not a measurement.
{"property": "adsorption energy", "adsorbate": "CH3F", "adsorbate_name": "fluoromethane", "adsorbate_formula": "CH3F", "surface": "bare CoSi₂(111), ending in a Si–Co–Si trilayer", "series": ["Adsorption of the fluoromethanes on bare CoSi₂(111), ending in a Si–Co–Si trilayer, changing the number of F", "Adsorption of compounds of C on bare CoSi₂(111), ending in a Si–Co–Si trilayer, changing the ligands", "Adsorption of CH3F on bare silicides and aluminides, changing the compound"], "definition": "The energy of the slab with one adsorbate, less those of the relaxed clean slab and the free adsorbate, so that a negative one means binding. It has no zero-point, thermal or spin–orbit term.", "method": "Plane-wave PAW DFT, with a dipole correction and Gaussian smearing of 0.2 eV, extrapolated to none. r²SCAN+rVV10 relaxed the slabs at a cutoff of 570 eV with a shifted 3×3 mesh. rev-vdW-DF2 and vdW-DF2 each relaxed the lowest structure and its references again, with no search of its own (so a looser form may be lower in it) and with the slab scaled to its own lattice, at 510 eV (570 for vdW-DF2). The free adsorbate is in a box, at Γ with 0.01 eV of smearing. The DFT code's cutoffs are the middle of a smooth edge, and its single points have its search for lower electronic states. The slab's runs have no spin.", "slab": "The slab was cut from the bulk crystal, with 3 Si–Co–Si trilayers. The lowest is held at the bulk's places. Its cell has 54 Si and 27 Co, and one adsorbate on one side, which is 0.91 per nm².", "search": "The learned potential PET-MAD with D3 and another learned potential proposed poses from 208 starts and 48 further moves. DFT took a few steps in 10 trials, and went on to relax 4. The search was for the whole molecule, and didn't look for its reactions, whose products may lie much lower. Starts were put in contact, so a barrier may lie between the gas and a structure here.", "known_errors": "This sort of face wasn't checked against measurements. On others r²SCAN+rVV10 mostly bound small adsorbates too strongly, with mean errors of 23% for atoms, radicals and CO on bare metals, 31% for other molecules there and 41% on bare conducting compounds. Against the RPA on its own structures, on Cu, Ru, Mo and TiN, r²SCAN+rVV10 bound molecules more strongly by 0.42 eV on average (44%, in 38 cases), and atoms and radicals by 0.45 eV (12%, in 17). rev-vdW-DF2 did so by 21% and 13%. In 70 random cases, two searches that were at least as thorough as this one differed by over 0.05 eV in five (by up to 1.2 eV, or about 50%), and in a sixth only one of them found a minimum with the molecule whole. So a lower structure is missed in a few per cent or more. In 25 cases, 1.3 to 2 times the area moved the energy by 0.02 eV on average (1%), and 0.19 at most. On ten metallic faces two more held layers moved CO's and O's energies by 0.06 eV on average (2%), and by 0.13 at most.", "adsorption_energy_eV": {"r²SCAN+rVV10": -0.2, "rev-vdW-DF2": -0.18, "vdW-DF2": -0.19}, "agreement": "The 3 functionals agree on the sign. They span 0.02 eV, or 10% of r²SCAN+rVV10's value.", "in_r²SCAN+rVV10": {"geometry": {"about": "A bond here is a distance within 0.4 Å of the sum of two covalent radii, or 0.3 Å with H.", "binding": "No atom of it is within bonding distance of the surface, and it has no ordinary hydrogen bond.", "pair_that_comes_nearest_to_a_bond_ang": {"adsorbate F to surface Si": 2.83}, "height_of_its_lowest_F_over_the_outermost_Si_ang": 2.8, "its_most_changed_bonds_free_and_adsorbed_ang": {"C–F": [[1.386, 1.398]], "C–H": [[1.09, 1.089], [1.091, 1.091], [1.09, 1.09]]}, "largest_move_in_the_slab_but_for_H_ang": {"Si": 0.02}, "shortest_distance_to_its_periodic_images_ang": 9.33}, "parts_of_the_energy_eV": {"straining_the_slab": 0.0, "straining_the_adsorbate": 0.0, "joining_the_two_in_those_shapes": -0.2}, "rVV10's_term_within_the_whole_eV": -0.12, "bader_charges_e": {"net_on_the_adsorbate's_atoms": -0.02}, "dipole_of_the_free_adsorbate_debye": 1.76, "work_function_clean_and_covered_eV": [5.33, 5.01], "vibrations": {"about": "Harmonic and unscaled. The slab is fixed. Modes against the surface are rough, and those under 100 cm⁻¹ aren't listed.", "free_per_cm": [3110, 3108, 3020, 1490, 1489, 1478, 1195, 1195, 1053], "adsorbed_per_cm": [3125, 3110, 3018, 1480, 1478, 1467, 1187, 1186, 1011, 105], "change_of_zero_point_energy_on_adsorption_eV": 0.02}, "structure": {"about": "In Å, from the slab's nearest atom, with z along the outward normal.", "cell_ang": [[11.259, 0.0, 0.0], [-5.629, 9.75, 0.0], [0.0, 0.0, 25.0]], "adsorbate": ["C 1.42 -0.41 3.25", "H 1.75 -1.23 2.60", "H 1.33 -0.76 4.28", "H 2.11 0.43 3.18", "F 0.16 0.01 2.82"], "nearest_atoms_of_the_slab": ["Si 0.00 0.00 0.00", "Si 1.88 -3.25 0.02", "Si 3.75 0.00 0.01", "Co 0.01 -2.17 -0.64", "Co 1.88 1.08 -0.65", "Co 3.76 -2.17 -0.63", "Si 1.89 -1.09 -1.43", "Co -1.87 1.08 -0.66", "Si 1.88 3.24 0.02", "Si -1.87 3.24 0.02"]}}, "as_the_other_functionals_relaxed_it": {"rev-vdW-DF2": {"lattice_longer_by_percent": 0.8, "distance_from_its_F_to_Si_ang": 2.91}, "vdW-DF2": {"lattice_longer_by_percent": 3.1, "distance_from_its_F_to_Si_ang": 3.12}}, "orbital_levels_from_the_vacuum_eV": {"about": "An empty level within 1.2 eV of the vacuum is left out.", "r²SCAN+rVV10": {"free_adsorbate": {"highest_filled": -8.42}}}, "runs_below": "They are those on the slab with its adsorbate, and any that ran out of memory. The references' had like inputs, and are left out with their warnings. The first steps were stopped after six on purpose, which the DFT code can call a failure.", "run_times": ["relaxations with a learned potential, and not DFT (86 atoms): 14 s on one shared H100.", "search for poses with the learned potential PET-MAD-S 1.6.0 and D3 (86 atoms): 1,343 s on 16 vCPUs (AMD EPYC).", "r²SCAN+rVV10 first steps from several poses in the DFT code, 3 runs (86 atoms): 894 to 1,586 s each on 8 vCPUs (AMD EPYC, Intel Xeon).", "r²SCAN+rVV10 relaxation, 4 runs (86 atoms): 114 to 463 s each on 8 vCPUs (AMD EPYC, Intel Xeon).", "r²SCAN+rVV10 forces at displaced structures, for vibrations, in the DFT code (86 atoms): 3,960 s on 8 vCPUs (Intel Xeon).", "r²SCAN+rVV10 single point, 3 runs (86 atoms): 264 to 791 s each on 8 vCPUs (AMD EPYC, Intel Xeon).", "rev-vdW-DF2 relaxation (86 atoms): 415 s on 8 vCPUs (AMD EPYC).", "rev-vdW-DF2 single point (86 atoms): 63 s on 8 vCPUs (AMD EPYC).", "vdW-DF2 relaxation (86 atoms): 607 s on 8 vCPUs (AMD EPYC).", "vdW-DF2 single point (86 atoms): 328 s on 8 vCPUs (Intel Xeon)."]}